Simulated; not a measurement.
{"reaction": "[In(NH₃)(H₂O)₅]³⁺ + NH₃ ⇌ [In(NH₃)₂(H₂O)₄]³⁺ + H₂O", "what": "Binding of NH₃, to give In(III) with 2 × ammonia, at a net charge of +3", "ligand": {"name": "ammonia", "as_a_neutral_molecule": "NH₃", "SMILES_without_its_movable_protons,_and_with_its_donors_numbered": "[NH3:1]"}, "about": "An equilibrium in water at 25 °C and infinite dilution, of the sort that decides what wet etches, cleans and polishes dissolve and keep in solution. A complex here has one central atom, and is given in its lowest form found, with whatever number of bound waters that has. Ions and ligands are crossed to fill series, so many of these species would really precipitate, polymerise or react further, or form too slowly to be seen, and none of that is considered.", "series": ["Binding of NH₃, to give M(III) with 2 × ammonia, at a net charge of +3", "Binding of L, with a charge of 0, to give In(III) with 2 × L, at a net charge of +3", "Binding of NH₃, to give In(III) with n × ammonia, at a net charge of +3"], "method": {"solvent": "There are two models of the water, both inside a continuum. The fuller one gives each solute 12 explicit outer waters, beyond any that are bound to its centre. The other has no outer waters. The continuum has no hydrogen bonds, and hydrates small or highly charged ions too weakly, so without outer waters a reaction that neutralises charge is often too favourable by many powers of ten.", "structures": "The learned potential OrbMol-v2, with a cheap continuum and corrections from DFT, searched the number of bound waters, the donors, the protons' places, the shape and the conformation. The lowest forms were then relaxed in B3LYP-D4 by PySCF, in C-PCM water with SMD's radii, with def2-SVP on H to F, def2-TZVP on heavier atoms (less the main groups' f functions), and diffuse functions on N, chalcogens and halogens. They were ranked by their free energy in ωB97M-V, the main method, less 8 kJ/mol for each bound water, which is our estimate of its gain from outer waters. The lowest was given outer waters, as were any close second and any likely form with one or two more bound waters, which may last only among outer ones. The lowest of those was then taken, by that method and the potential's vibrations, or by DFT's own where those were in doubt. It's used in every method. The model with no outer waters uses the form from which that cluster was begun, which needn't be its own lowest. Except under its clusters, a species is described below as it is with no outer waters.", "outer_waters": "The learned potential searched about 250 arrangements of the outer waters on that form, and B3LYP-D4 relaxed the whole of the likeliest cluster in which the solute keeps its protons and ligands. Its vibrations are from one-sided differences of DFT's forces, less the potential's estimate of their anharmonic error. A solute X has the chemical potential of X(H₂O)₁₂, less that of (H₂O)₁₂ at a twelfth of the liquid's concentration. One minimum so stands for the liquid's many arrangements. Bound waters may come off as it relaxes, which leaves more than 12 outer ones, and those further ones are subtracted at water's own chemical potential. The solute's conformation isn't searched again among the waters, so it may keep an inner hydrogen bond that they would really open. A free ligand, or an ion with only water's ligands, usually has the mean of two or three independent searches. Any CCSD(T) value with outer waters is ωB97M-V's, plus what CCSD(T) changes in the reaction without them, in which each proton is for this counted as H₃O⁺ less H₂O. There is none if a species has another form among the waters.", "free_energies": "All methods share the terms for nuclear motion: a rigid rotor with B3LYP-D4's unscaled harmonic vibrations, from differences of its forces, with Grimme's free-rotor entropy for modes under about 100 cm⁻¹. Small imaginary wavenumbers, which waters' nearly free turns often give, count as real. The terms include the spin's multiplicity and the symmetry number, which for a complex and its clusters is that of its donors on the nearest ideal polyhedron, halved if it's chiral and its ligand isn't. A linear complex has the whole molecule's, if that is larger. Other forms, conformers and orbital degeneracy aren't counted. Solutes are at 1 mol/L, and water is the pure liquid.", "energies": "Final energies are single points by PySCF, in the def2-TZVPD basis with density fitting, in SMD's continuum of water at 25 °C, with SMD18's radii for Br and I and at least 2 Å for each metal. Elements past Kr have def2's scalar-relativistic core potentials, and there is no other relativity, no spin–orbit coupling and no counterpoise correction. The second continuum is C-PCM, with 1.2 times the van der Waals radii (1.32 Å for H, and at least 2.4 Å for metals) and no surface tensions. The values in a vacuum are on the same structures. There most ions with two or more negative charges don't bind their last electrons, which only the basis holds in. CCSD(T) is a composite estimate of its basis limit in a vacuum, with ωB97M-V's solvation energy added: Hartree–Fock in quadruple zeta, MP2's correlation extrapolated from triple and quadruple zeta (both by PySCF), and Psi4's DLPNO-CCSD(T) less its local MP2 in triple zeta, with its normal cut-offs, but for a tight one on pairs and looser ones on triples. The bases are jun-cc-pV(n+d)Z for H, B to F and Al to Cl, cc-pwCVnZ for the d block, and aug-cc-pwCVnZ less its highest diffuse shell for the heavier p block, with core potentials from Cu on. The d block's outer cores and the heavier p block's d shells are correlated, and other cores are frozen. On 14 small reactions of ours, the local approximation was 0.014 eV (0.6% of their mean size) from canonical CCSD(T) on average, and at most 0.04 eV (3%), and bound every complex a little too weakly.", "water": "With outer waters, a water molecule's chemical potential is the step from (H₂O)₁₂ to (H₂O)₁₃, by the means of about 16 searches of each. Without them, it's that of one molecule in the continuum, at 55.34 mol/L.", "properties": "Charges, spins and Wiberg's bond orders are of ωB97M-V's orbitals in SMD, in intrinsic atomic orbitals that are built on the free atoms' Hartree–Fock orbitals. The frontier levels are that calculation's too, where the lowest empty one is often a diffuse state, and the dipole is about the centre of mass.", "tests": "Of 464 species that were searched again with twice the starts, 13 came out over 14 kJ/mol lower with outer waters, which is 2.5 powers of ten in a constant, and 13 as much higher. The largest fall was 25 kJ/mol. Of 925 searches of outer waters on ions that had several, 1 ended over 25 kJ/mol above their middle one, or the lower of two. Such a stray is left out, but wouldn't be noticed in a complex with a ligand, which nearly always has only one. In 189 reactions with no outer waters, ωB97M-V/def2-QZVPPD was 2.9 kJ/mol from the main method on average (4.2% of their free energies' mean size). In 189 reactions with no outer waters, ωB97M-V by Psi4 was 0.9 kJ/mol from the main method on average (1.3% of their free energies' mean size).", "runs": "The runs below include those on rival forms, whose warnings needn't apply to the forms that are used."}, "results": [{"model": "with 12 outer waters", "equation": "[In(NH₃)(H₂O)₅]³⁺ + NH₃ ⇌ [In(NH₃)₂(H₂O)₄]³⁺ + H₂O", "known_error": "Against 553 binding constants that were measured, or follow from measured constants, ωB97M-V's values with 12 outer waters were 2.5 powers of ten off on average (50% of their mean size), with a mean error of +1.8. The other methods' average misses were: PBE0-D3(BJ) 3.3, r²SCAN-D4 2.9, CCSD(T) 2.5 (on 131). Between like-charged cases that differ only in the ion or the ligand, the 2741 changes were off by 67% of their measured mean size, and 92% of the 1754 of a power of ten or more had the right sign. Within one oxidation state, the 2708 changes were off by 67% of their measured mean size, and 92% of the 1736 of a power of ten or more had the right sign. The check of ωB97M-V, whose marks were 2 powers of ten, 50% and 85%, was missed. For the 270 with a ligand that we class, like this one, as binding by one donor, the mean error was +0.3, with a standard deviation of 1.9. For the 17 with this ion, the mean error was +0.4, with a standard deviation of 2.4. For the 23 with this ligand, the mean error was +1.3, with a standard deviation of 1.1. Too few have this case's charges to give an error for those.", "scatter": "Independent searches of one solute's outer waters scatter by about 6 kJ/mol, which here is a standard deviation of about 1.5 in the value.", "log₁₀ K of binding": {"ωB97M-V": 2.4, "PBE0-D3(BJ)": 2.7, "r²SCAN-D4": 2.0, "CCSD(T)": 2.5}, "agreement": "The 4 methods agree in sign, and span 0.7, or 29% of ωB97M-V's value. They share the structures and the model of the water, whose errors aren't in that spread."}, {"model": "with no outer waters", "equation": "[In(NH₃)(H₂O)₅]³⁺ + NH₃ ⇌ [In(NH₃)₂(H₂O)₄]³⁺ + H₂O", "known_error": "Against 553 binding constants that were measured, or follow from measured constants, ωB97M-V's values with no outer waters were 9.3 powers of ten off on average (185% of their mean size), with a mean error of +9.3. The other methods' average misses were: PBE0-D3(BJ) 10.0, r²SCAN-D4 10.1, LC-ωPBE-D3(BJ) 10.4, CCSD(T) 9.1 (on 188). Between like-charged cases that differ only in the ion or the ligand, the 2741 changes were off by 121% of their measured mean size, and 93% of the 1754 of a power of ten or more had the right sign. Within one oxidation state, the 2708 changes were off by 120% of their measured mean size, and 93% of the 1736 of a power of ten or more had the right sign. The check of ωB97M-V, whose marks were 2 powers of ten, 50% and 85%, was missed. For the 270 with a ligand that we class, like this one, as binding by one donor, the mean error was +6.9, with a standard deviation of 5.1. For the 17 with this ion, the mean error was +11.2, with a standard deviation of 5.1. For the 23 with this ligand, the mean error was +3.0, with a standard deviation of 1.5. Too few have this case's charges to give an error for those.", "log₁₀ K of binding": {"ωB97M-V": 6.1, "PBE0-D3(BJ)": 7.1, "r²SCAN-D4": 6.4, "LC-ωPBE-D3(BJ)": 7.0, "CCSD(T)": 6.2}, "agreement": "The 5 methods agree in sign, and span 1.0, or 16% of ωB97M-V's value. They share the structures and the model of the water, whose errors aren't in that spread.", "in_another_continuum": {"ωB97M-V in C-PCM": 8.2}}], "free_energy's_parts_kJ_per_mol": {"ωB97M-V energy in a vacuum": -82.8, "ωB97M-V SMD solvation": 31.3, "B3LYP-D4 nuclear motion, with spin and symmetry": 16.5, "total with no outer waters": -34.9, "ωB97M-V change to the model with outer waters": 21.4, "total with 12 outer waters": -13.5}, "species": [{"species": "[In(NH₃)(H₂O)₅]³⁺", "spin": "singlet", "coordination_number": 6, "shape": "octahedral", "opposite_each_other": ["H₂O and H₂O", "H₂O and H₂O", "H₂O and NH₃"], "bonds_to_the_centre": [{"donor": "NH₃", "B3LYP-D4_lengths_Å": [2.193], "ωB97M-V_bond_orders": [0.43]}, {"donor": "H₂O", "B3LYP-D4_lengths_Å": [2.212, 2.216, 2.22, 2.222, 2.222], "ωB97M-V_bond_orders": [0.32, 0.31, 0.31, 0.31, 0.31]}], "ωB97M-V_charges_e": {"In": 1.75, "NH₃": 0.28, "H₂O, on average": 0.19}, "most_positive_proton": {"on": "O", "ωB97M-V_charge_e": 0.448, "B3LYP-D4_bond_length_Å": 0.974}, "ωB97M-V_levels_eV": {"highest filled": -12.706, "lowest empty": -0.199}, "ωB97M-V_dipole_D": 4.77, "ωB97M-V_SMD_solvation_energy_kJ_per_mol": -1935.2, "CCSD_T1_diagnostic": 0.0107, "B3LYP-D4_zero_point_energy_kJ_per_mol": 425.0, "symmetry_number": 4, "searched": {"relaxations by the learned potential": 264, "constitutions ranked by DFT": 10, "forms that DFT began to relax": 6}, "other_forms": [{"form": "[In(NH₃)(H₂O)₆]³⁺", "spin": "singlet", "shape": "pentagonal bipyramidal", "donors": {"NH₃": 1, "H₂O": 6}, "free_energy_above_it_with_no_outer_waters_kJ_per_mol": {"ωB97M-V": 17.7, "PBE0-D3(BJ)": 23.4, "r²SCAN-D4": 15.0, "LC-ωPBE-D3(BJ)": 25.6}}], "forms_compared_with_outer_waters": {"about": "Each is from its own search, and as DFT left it. Their free energies are by ωB97M-V and the learned potential's vibrations, and are unsure by about 10 kJ/mol. ", "forms": [{"form": "[In(NH₃)(H₂O)₅]³⁺", "spin": "singlet", "shape": "octahedral", "donors": {"NH₃": 1, "H₂O": 5}, "free_energy_kJ_per_mol": 0}, {"form": "[In(NH₃)(H₂O)₆]³⁺", "spin": "singlet", "shape": "pentagonal bipyramidal", "donors": {"NH₃": 1, "H₂O": 6}, "free_energy_kJ_per_mol": 20}]}, "its_clusters_with_outer_waters": [{"hydrogen_bonds_given_to_the_outer_waters": 12, "hydrogen_bonds_taken_from_them": 2, "ωB97M-V_charge_on_them_e": 0.85, "B3LYP-D4_bonds_to_the_centre_Å": {"NH₃": [2.216], "H₂O": [2.188, 2.192, 2.219, 2.229, 2.255]}, "ωB97M-V_chemical_potential_less_that_with_no_outer_waters_kJ_per_mol": -59.9}]}, {"species": "NH₃", "spin": "singlet", "most_positive_proton": {"on": "N", "ωB97M-V_charge_e": 0.304, "B3LYP-D4_bond_length_Å": 1.023}, "ωB97M-V_most_negative_donor's_charge_e": -0.91, "ωB97M-V_levels_eV": {"highest filled": -10.225, "lowest empty": 1.528}, "ωB97M-V_dipole_D": 2.06, "ωB97M-V_SMD_solvation_energy_kJ_per_mol": -13.8, "CCSD_T1_diagnostic": 0.0081, "B3LYP-D4_zero_point_energy_kJ_per_mol": 88.7, "symmetry_number": 3, "searched": {"relaxations by the learned potential": 88, "constitutions ranked by DFT": 1, "forms that DFT began to relax": 1}, "its_clusters_with_outer_waters": [{"hydrogen_bonds_given_to_the_outer_waters": 0, "hydrogen_bonds_taken_from_them": 1, "ωB97M-V_charge_on_them_e": -0.11, "ωB97M-V_chemical_potential_less_that_with_no_outer_waters_kJ_per_mol": 13.4}, {"hydrogen_bonds_given_to_the_outer_waters": 0, "hydrogen_bonds_taken_from_them": 1, "ωB97M-V_charge_on_them_e": -0.12, "ωB97M-V_chemical_potential_less_that_with_no_outer_waters_kJ_per_mol": 7.4}, {"hydrogen_bonds_given_to_the_outer_waters": 1, "hydrogen_bonds_taken_from_them": 1, "ωB97M-V_charge_on_them_e": -0.1, "ωB97M-V_chemical_potential_less_that_with_no_outer_waters_kJ_per_mol": 12.0}]}, {"species": "[In(NH₃)₂(H₂O)₄]³⁺", "spin": "singlet", "coordination_number": 6, "shape": "octahedral", "opposite_each_other": ["H₂O and H₂O", "H₂O and H₂O", "NH₃ and NH₃"], "bonds_to_the_centre": [{"donor": "NH₃", "B3LYP-D4_lengths_Å": [2.203, 2.204], "ωB97M-V_bond_orders": [0.42, 0.42]}, {"donor": "H₂O", "B3LYP-D4_lengths_Å": [2.25, 2.251, 2.251, 2.252], "ωB97M-V_bond_orders": [0.29, 0.3, 0.29, 0.29]}], "ωB97M-V_charges_e": {"In": 1.71, "NH₃, on average": 0.28, "H₂O, on average": 0.18}, "most_positive_proton": {"on": "O", "ωB97M-V_charge_e": 0.444, "B3LYP-D4_bond_length_Å": 0.973}, "ωB97M-V_levels_eV": {"highest filled": -12.243, "lowest empty": -0.121}, "ωB97M-V_dipole_D": 3.29, "ωB97M-V_SMD_solvation_energy_kJ_per_mol": -1886.9, "CCSD_T1_diagnostic": 0.0104, "B3LYP-D4_zero_point_energy_kJ_per_mol": 460.8, "symmetry_number": 8, "searched": {"relaxations by the learned potential": 352, "constitutions ranked by DFT": 17, "forms that DFT began to relax": 10}, "other_forms": [{"form": "[In(NH₃)₂(H₂O)₅]³⁺", "spin": "singlet", "shape": "pentagonal bipyramidal", "donors": {"NH₃": 2, "H₂O": 5}, "free_energy_above_it_with_no_outer_waters_kJ_per_mol": {"ωB97M-V": 9.5, "PBE0-D3(BJ)": 15.2, "r²SCAN-D4": 7.7, "LC-ωPBE-D3(BJ)": 16.8}}], "B3LYP-D4_harmonic_wavenumbers_cm⁻¹": "39i 24 42 72 76 90 102 110 113 124 128 135 140 155 158 300 304 337 341 405 444 456 467 484 493 620 637 645 660 668 672 673 684 1243 1246 1568 1569 1571 1572 1574 1586 1589 1591 3438 3439 3546 3548 3548 3548 3719 3721 3723 3725 3794 3796 3796 3798", "B3LYP-D4_atoms_Å": "In 0.000 0.000 0.000; N 0.586 -0.797 -1.969; H 0.805 -1.798 -1.922; H -0.167 -0.680 -2.656; H 1.414 -0.319 -2.337; N -0.610 0.742 1.983; H -0.307 0.113 2.734; H -0.204 1.664 2.172; H -1.629 0.837 2.055; O -1.648 1.152 -1.010; O 1.741 -0.992 1.029; O -1.363 -1.781 0.190; O 1.240 1.860 -0.264; H -2.492 0.674 -1.082; H -1.862 2.011 -0.606; H 2.485 -1.246 0.454; H 1.511 -1.790 1.536; H -1.910 -1.832 0.993; H -0.930 -2.649 0.105; H 2.091 1.854 0.208; H 1.448 2.102 -1.184", "forms_compared_with_outer_waters": {"about": "Each is from its own search, and as DFT left it. Their free energies are by ωB97M-V and the learned potential's vibrations, and are unsure by about 10 kJ/mol. ", "forms": [{"form": "[In(NH₃)₂(H₂O)₄]³⁺", "spin": "singlet", "shape": "octahedral", "donors": {"NH₃": 2, "H₂O": 4}, "free_energy_kJ_per_mol": 0}, {"form": "[In(NH₃)₂(H₂O)₅]³⁺", "spin": "singlet", "shape": "pentagonal bipyramidal", "donors": {"NH₃": 2, "H₂O": 5}, "free_energy_kJ_per_mol": 23}]}, "its_clusters_with_outer_waters": [{"hydrogen_bonds_given_to_the_outer_waters": 11, "hydrogen_bonds_taken_from_them": 3, "ωB97M-V_charge_on_them_e": 0.64, "B3LYP-D4_bonds_to_the_centre_Å": {"NH₃": [2.205, 2.224], "H₂O": [2.216, 2.246, 2.248, 2.262]}, "ωB97M-V_chemical_potential_less_that_with_no_outer_waters_kJ_per_mol": -36.6}], "the_first_cluster's_B3LYP-D4_atoms_Å": "In 0.000 0.000 0.000; N 0.653 -0.863 -1.943; H 1.441 -1.506 -1.826; H -0.117 -1.387 -2.380; H 0.945 -0.130 -2.595; N -0.723 0.833 1.910; H -0.462 0.270 2.723; H -0.363 1.779 2.061; H -1.744 0.903 1.910; O -1.288 1.393 -1.205; O 1.526 -1.255 1.005; O -1.603 -1.563 0.175; O 1.549 1.642 -0.142; H -2.101 0.956 -1.583; H -1.610 2.176 -0.672; H 2.402 -0.802 1.016; H 1.298 -1.524 1.949; H -2.479 -1.144 0.423; H -1.772 -1.974 -0.720; H 2.453 1.292 0.059; H 1.542 2.005 -1.071; O -3.940 -0.363 0.617; H -3.903 0.485 1.145; H -4.678 -0.878 0.976; O -3.777 1.961 1.939; H -3.428 1.920 2.861; H -3.184 2.571 1.446; O 0.789 -2.113 3.381; H 0.050 -2.677 3.043; H 0.356 -1.432 3.937; O -2.011 3.438 0.358; H -1.125 3.683 0.734; H -2.346 4.237 -0.077; O -3.482 0.093 -2.032; H -3.852 -0.055 -1.127; H -4.172 0.541 -2.545; O -0.586 -0.099 4.906; H -0.925 -0.643 5.636; H 0.105 0.448 5.315; O 0.943 2.427 -2.618; H 0.926 3.374 -2.822; H 0.025 2.195 -2.367; O 3.770 0.311 0.680; H 4.274 0.669 1.427; H 4.435 -0.007 0.049; O -2.045 -2.220 -2.377; H -2.675 -1.467 -2.462; H -2.531 -3.012 -2.653; O -1.155 -3.553 2.099; H -1.366 -2.884 1.409; H -1.996 -3.723 2.552; O 0.529 3.897 1.189; H 1.012 3.132 0.807; H 0.778 3.922 2.126; O -2.793 1.696 4.516; H -2.019 1.101 4.622; H -2.519 2.534 4.920"}], "run_times": ["a search by a learned potential (OrbMol-v2, with a cheap continuum), with single points by B3LYP-D4 in C-PCM water in PySCF, 4 runs (3 to 27 atoms): 18 to 376 s each on 8 vCPUs (AMD EPYC, Intel Xeon).", "relaxation of the likeliest forms by B3LYP-D4 in C-PCM water, in PySCF, 3 runs (24 to 27 atoms): 36 to 688 s each on 8 vCPUs (AMD EPYC, Intel Xeon).", "a search by a learned potential (OrbMol-v2, with a cheap continuum), with single points and forces by B3LYP-D4 in C-PCM water in PySCF, 2 runs (26 to 27 atoms): 235 to 424 s each on 8 vCPUs (AMD EPYC, Intel Xeon).", "relaxation of the likeliest forms by B3LYP-D4 in C-PCM water, in PySCF, 2 runs (3 to 4 atoms): 17 to 23 s each on 4 vCPUs (AMD EPYC).", "vibrations by B3LYP-D4 in C-PCM water, in PySCF, 2 runs (3 to 4 atoms): 5 to 7 s each on 4 vCPUs (AMD EPYC).", "def2-TZVPD single points in PySCF, in four functionals in SMD water, and in ωB97M-V also in C-PCM and a vacuum, 10 runs (3 to 24 atoms): 11 to 570 s each on 4 vCPUs (AMD EPYC, Intel Xeon).", "vibrations by B3LYP-D4 in C-PCM water, in PySCF, 4 runs (20 to 24 atoms): 265 to 599 s each on 16 vCPUs (AMD EPYC).", "a search of outer waters by a learned potential (OrbMol-v2, with a cheap continuum), 7 runs (40 to 60 atoms): 514 to 1,784 s each on 32 vCPUs (AMD EPYC, Intel Xeon).", "relaxation with outer waters by B3LYP-D4 in C-PCM water, in PySCF, 7 runs (40 to 60 atoms): 252 to 1,598 s each on 16 vCPUs (AMD EPYC, Intel Xeon).", "def2-TZVPD single points in PySCF, in three functionals in SMD water, 2 runs (56 to 57 atoms): 1,066 to 1,230 s each on 16 vCPUs (AMD EPYC, Intel Xeon).", "def2-TZVPD single points in PySCF, in three functionals in SMD water, 2 runs (59 to 60 atoms): 704 to 1,145 s each on 32 vCPUs (AMD EPYC).", "vibrations with outer waters by B3LYP-D4 in C-PCM water, in PySCF, 7 runs (40 to 57 atoms): 763 to 2,178 s each on 32 vCPUs (AMD EPYC).", "def2-TZVPD single points in PySCF, in three functionals in SMD water, 3 runs (40 atoms): 663 to 699 s each on 8 vCPUs (AMD EPYC)."]}